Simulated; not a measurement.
{"material": "amorphous Mg₀.₈Ga₀.₂O₁.₁ on Si", "family": "amorphous insulators on silicon, germanium and other cubic channels", "design": {"channel": "Si", "host": "Mg", "guest": "Ga", "share": 0.2, "nitrogen": 0}, "what": "one periodic stack of amorphous Mg₀.₈Ga₀.₂O₁.₁ and Si(001), with two interfaces", "formula": "Ga14Mg56O93Si88", "method": "A stack is periodic, with two abrupt interfaces on Si(001), and has no native oxide, interlayer, hydrogen or fixed charge. The insulator has just enough extra anions to take the electrons of the faces' cut bonds. The insulator was melted and quenched between the faces by the learned potential PET-MAD, with every mass set to 25 u, under restraints that keep the channel whole, its back bonds free of anions, the anions apart and the film unpolarised. Then r²SCAN relaxed it for up to about eight steps at one k-point, with the channel's inner planes held, and lined up the two sides by the potentials at their atoms. The insulator's edges are medians over 6 cells of the glass alone, which PET-MAD quenched and r²SCAN relaxed. They are from PBE0 with 1/ε∞ of exact exchange, in one snapshot of PET-MAD's zero-point and 300 K vibrations. The channel's edges are HSE06's at r²SCAN's lattice, with the valence edge raised as spin–orbit coupling raises r²SCAN's. The code is our DFT code, but for the channel's lattice and spin–orbit shift and the glass's ε∞, which are VASP's.", "check_against_measurements": {"summary": "This method failed its check, against internal photoemission from one group on 12 channels and photoemission from seven groups on silicon. Between channels, a change in the insulator's conduction edge over the channel's valence edge was 0.68 eV off (root mean square), where 0.5 was allowed and predicting no change gives 0.70. A change of insulator was 0.69 eV off for electrons, against 0.64, and 0.87 for holes, against 0.92. Without silica, both were about twice as far off as predicting no change. Against internal photoemission, the conduction edges of insulators other than silica lay 0.5 eV too low on silicon, on average, and 0.5 eV too high on germanium. Barriers for holes were 0.7 eV too high on average, and Al₂O₃'s and HfO₂'s on silicon 0.9 to 2.3 eV too high. Nine of the alloy channels weren't compared, SiGe among them. The channel's gap, which the barrier for electrons subtracts, is unchecked, as are the density, the permittivity and the bonds.", "properties": {}}, "caveats": ["The potential feels no long-range field, and it sets where the ions near the interface end up, and so the interface's dipole. Melting eight pairs again in r²SCAN moved their mean barriers by up to 0.7 eV, and the standard errors leave that out.", "A stack has a gap if r²SCAN gives it over 0.3 eV at its one k-point. The others are averaged in, and the mean is unsound if they are the majority.", "By our own rule, a cell is partly crystallised if its cations' strongest Bragg peak is over half a perfect crystal's. Glassy ones have 0.15 to 0.4 of it, and some lie between.", "The hybrid's gaps of these glasses can miss those of real films by about 2 eV either way. Silica's is 9.9 eV against a measured 8.9 (Afanas'ev and Stesmans, 2000)."], "against_photoemission": "This very pair wasn't compared. In the check's MgO on Si, the insulator's conduction edge over the channel's valence edge is 0.80 eV below one group's measured value, and the barrier for holes is 0.31 eV above what follows from that group's gap of the insulator. This design may miss by another amount.", "this_stack": {"electron_barrier_ev": 0.77, "hole_barrier_ev": 3.451, "r2scan_gap_at_one_k_point_ev": 1.11}, "mean_of_all_stacks": {"electron_barrier_ev": 0.791, "hole_barrier_ev": 3.429, "percent_with_a_gap": 90.0}, "partly_crystallised": false, "strongest_bragg_peak_of_the_cations": 0.341, "mean_atom_of_the_channel_faces": {"bonds_to_insulator_anions": 2.0, "bonds_to_insulator_cations": 0.062, "bonds_along_the_face": 0.0, "share_with_under_four_bonds": 0.0}, "largest_force_left_ev_angstrom": 0.055, "quench_ps": 14.4, "structure_from_learned_potential": {"lattice_angstrom": [[10.88, 0.0, 0.0], [0.0, 10.88, 0.0], [0.0, 0.0, 31.909]], "sites_fractional": [["Si", 0.9943, 0.9748, 0.4248], ["Si", 0.276, 0.2655, 0.4304], ["Si", 0.9802, 0.4694, 0.4313], ["Si", 0.2711, 0.7616, 0.4244], ["Si", 0.483, 0.9662, 0.4331], ["Si", 0.7623, 0.2661, 0.4282], ["Si", 0.4863, 0.4752, 0.4309], ["Si", 0.7872, 0.7605, 0.4275], ["Si", 0.1274, 0.3689, 0.3878], ["Si", 0.3821, 0.1189, 0.3887], ["Si", 0.1336, 0.8723, 0.3809], ["Si", 0.3815, 0.6169, 0.3855], ["Si", 0.6234, 0.372, 0.3847], ["Si", 0.8777, 0.124, 0.3871], ["Si", 0.629, 0.8663, 0.3881], ["Si", 0.8831, 0.6144, 0.3847], ["Si", 0.0014, 0.2482, 0.3428], ["Si", 0.2547, 0.0048, 0.3415], ["Si", 0.0017, 0.7464, 0.341], ["Si", 0.2473, 0.4992, 0.3429], ["Si", 0.5002, 0.2457, 0.3425], ["Si", 0.7483, 0.9999, 0.3437], ["Si", 0.5023, 0.7469, 0.3426], ["Si", 0.748, 0.4995, 0.3419], ["Si", 0.125, 0.125, 0.2983], ["Si", 0.375, 0.375, 0.2983], ["Si", 0.125, 0.625, 0.2983], ["Si", 0.375, 0.875, 0.2983], ["Si", 0.625, 0.125, 0.2983], ["Si", 0.875, 0.375, 0.2983], ["Si", 0.625, 0.625, 0.2983], ["Si", 0.875, 0.875, 0.2983], ["Si", 0.0, 0.0, 0.2557], ["Si", 0.25, 0.25, 0.2557], ["Si", 0.0, 0.5, 0.2557], ["Si", 0.25, 0.75, 0.2557], ["Si", 0.5, 0.0, 0.2557], ["Si", 0.75, 0.25, 0.2557], ["Si", 0.5, 0.5, 0.2557], ["Si", 0.75, 0.75, 0.2557], ["Si", 0.125, 0.375, 0.2131], ["Si", 0.375, 0.125, 0.2131], ["Si", 0.125, 0.875, 0.2131], ["Si", 0.375, 0.625, 0.2131], ["Si", 0.625, 0.375, 0.2131], ["Si", 0.875, 0.125, 0.2131], ["Si", 0.625, 0.875, 0.2131], ["Si", 0.875, 0.625, 0.2131], ["Si", 0.0, 0.25, 0.1705], ["Si", 0.25, 0.0, 0.1705], ["Si", 0.0, 0.75, 0.1705], ["Si", 0.25, 0.5, 0.1705], ["Si", 0.5, 0.25, 0.1705], ["Si", 0.75, 0.0, 0.1705], ["Si", 0.5, 0.75, 0.1705], ["Si", 0.75, 0.5, 0.1705], ["Si", 0.125, 0.125, 0.1279], ["Si", 0.375, 0.375, 0.1279], ["Si", 0.125, 0.625, 0.1279], ["Si", 0.375, 0.875, 0.1279], ["Si", 0.625, 0.125, 0.1279], ["Si", 0.875, 0.375, 0.1279], ["Si", 0.625, 0.625, 0.1279], ["Si", 0.875, 0.875, 0.1279], ["Si", 0.9948, 0.0074, 0.0857], ["Si", 0.2485, 0.2528, 0.0866], ["Si", 0.9977, 0.5047, 0.0841], ["Si", 0.2488, 0.7512, 0.084], ["Si", 0.502, 0.9993, 0.0843], ["Si", 0.7488, 0.2529, 0.0842], ["Si", 0.4934, 0.507, 0.086], ["Si", 0.7468, 0.7549, 0.0837], ["Si", 0.1301, 0.3826, 0.0435], ["Si", 0.3768, 0.13, 0.0452], ["Si", 0.1214, 0.8822, 0.0448], ["Si", 0.3767, 0.6321, 0.0391], ["Si", 0.6205, 0.3846, 0.0453], ["Si", 0.8777, 0.1362, 0.0397], ["Si", 0.6244, 0.8818, 0.0376], ["Si", 0.8754, 0.6329, 0.0407], ["Si", 0.0352, 0.2393, 0.9999], ["Si", 0.237, 0.0209, 0.0046], ["Si", 0.9779, 0.7864, 0.0006], ["Si", 0.2684, 0.4855, 0.9988], ["Si", 0.4782, 0.2771, 0.0043], ["Si", 0.7695, 0.9968, 0.9967], ["Si", 0.5224, 0.7324, 0.9947], ["Si", 0.7306, 0.5194, 0.0022], ["O", 0.6261, 0.9675, 0.8052], ["O", 0.9834, 0.4969, 0.9016], ["Mg", 0.2532, 0.6499, 0.647], ["O", 0.4769, 0.3693, 0.7202], ["O", 0.8512, 0.7737, 0.593], ["O", 0.3193, 0.1641, 0.8085], ["Mg", 0.1948, 0.622, 0.5206], ["O", 0.3374, 0.5069, 0.5368], ["O", 0.9122, 0.3878, 0.7989], ["O", 0.3865, 0.9657, 0.572], ["O", 0.1242, 0.9295, 0.8048], ["Mg", 0.7201, 0.2568, 0.8405], ["Ga", 0.9612, 0.2239, 0.8051], ["O", 0.5403, 0.7503, 0.7508], ["O", 0.595, 0.2409, 0.7959], ["Ga", 0.4276, 0.746, 0.7976], ["Mg", 0.0307, 0.1067, 0.6138], ["Ga", 0.9024, 0.8698, 0.5498], ["Mg", 0.8426, 0.9154, 0.9166], ["Mg", 0.0432, 0.8126, 0.6809], ["Mg", 0.7786, 0.8927, 0.6281], ["O", 0.7309, 0.5553, 0.8828], ["Mg", 0.2751, 0.8452, 0.7267], ["Mg", 0.3563, 0.0854, 0.9147], ["O", 0.0218, 0.5251, 0.4753], ["Mg", 0.6532, 0.8436, 0.503], ["O", 0.9022, 0.5531, 0.635], ["Ga", 0.5612, 0.391, 0.7703], ["O", 0.3806, 0.3864, 0.9863], ["Mg", 0.5795, 0.9102, 0.8624], ["Ga", 0.0589, 0.001, 0.7555], ["O", 0.4282, 0.3965, 0.8118], ["Mg", 0.0964, 0.6257, 0.9221], ["O", 0.1943, 0.7079, 0.4629], ["O", 0.0481, 0.7572, 0.9573], ["O", 0.7447, 0.0484, 0.949], ["O", 0.6904, 0.3523, 0.6332], ["Ga", 0.6785, 0.6616, 0.7661], ["O", 0.5362, 0.9919, 0.4808], ["O", 0.0544, 0.1698, 0.7614], ["Mg", 0.0222, 0.3746, 0.5563], ["O", 0.8618, 0.3751, 0.4443], ["O", 0.006, 0.9969, 0.9172], ["Mg", 0.3455, 0.1368, 0.5872], ["O", 0.3674, 0.9024, 0.7816], ["O", 0.4779, 0.7614, 0.8515], ["O", 0.8586, 0.4741, 0.544], ["Mg", 0.0093, 0.4907, 0.8395], ["Mg", 0.1198, 0.3039, 0.7261], ["O", 0.0619, 0.0001, 0.4699], ["O", 0.6362, 0.6274, 0.9797], ["O", 0.2303, 0.8048, 0.5368], ["O", 0.1998, 0.0575, 0.6222], ["Ga", 0.8623, 0.4344, 0.7438], ["Mg", 0.3376, 0.3279, 0.5162], ["O", 0.0387, 0.1805, 0.854], ["O", 0.9802, 0.3932, 0.7054], ["O", 0.2117, 0.4238, 0.7594], ["O", 0.0854, 0.7214, 0.7336], ["Mg", 0.8263, 0.7193, 0.8531], ["O", 0.1336, 0.127, 0.9976], ["O", 0.7544, 0.7147, 0.4747], ["O", 0.6032, 0.8836, 0.6393], ["Mg", 0.5541, 0.2997, 0.5936], ["O", 0.8999, 0.9423, 0.7558], ["O", 0.6278, 0.5284, 0.7961], ["Mg", 0.2709, 0.0615, 0.678], ["O", 0.4807, 0.7609, 0.9467], ["O", 0.023, 0.2836, 0.9515], ["Ga", 0.2559, 0.4437, 0.5881], ["O", 0.4567, 0.1772, 0.6379], ["Mg", 0.2765, 0.4819, 0.8129], ["Mg", 0.1474, 0.3779, 0.9164], ["O", 0.9601, 0.2413, 0.5198], ["Mg", 0.3729, 0.3149, 0.6691], ["Mg", 0.8045, 0.3324, 0.5125], ["O", 0.7072, 0.2224, 0.4734], ["O", 0.3808, 0.3698, 0.4464], ["O", 0.8578, 0.0596, 0.6427], ["O", 0.4629, 0.2301, 0.5449], ["O", 0.7056, 0.7973, 0.8978], ["O", 0.8103, 0.2686, 0.8939], ["Mg", 0.8009, 0.2208, 0.619], ["Mg", 0.5337, 0.9466, 0.7511], ["O", 0.5213, 0.2272, 0.9593], ["O", 0.005, 0.0109, 0.5592], ["O", 0.4812, 0.5492, 0.9031], ["Mg", 0.5651, 0.4824, 0.8527], ["Ga", 0.0135, 0.4298, 0.6487], ["O", 0.7244, 0.2108, 0.5604], ["O", 0.5778, 0.3156, 0.8784], ["Mg", 0.2102, 0.2389, 0.8514], ["Ga", 0.8281, 0.4344, 0.9108], ["O", 0.8634, 0.8786, 0.9848], ["Mg", 0.1081, 0.839, 0.4949], ["Mg", 0.856, 0.1058, 0.5365], ["Mg", 0.7678, 0.4861, 0.5957], ["O", 0.182, 0.4706, 0.6481], ["O", 0.6562, 0.046, 0.716], ["O", 0.5465, 0.529, 0.4718], ["Mg", 0.2124, 0.5944, 0.7382], ["O", 0.2324, 0.2204, 0.4765], ["Ga", 0.6187, 0.6582, 0.9157], ["Mg", 0.701, 0.1737, 0.7546], ["Mg", 0.1554, 0.8924, 0.9239], ["O", 0.2841, 0.9739, 0.9592], ["O", 0.8149, 0.5988, 0.7347], ["O", 0.199, 0.738, 0.8885], ["O", 0.2827, 0.6564, 0.7974], ["Ga", 0.5154, 0.5657, 0.6201], ["O", 0.9887, 0.7431, 0.526], ["O", 0.8911, 0.8688, 0.4356], ["O", 0.8155, 0.1395, 0.8038], ["Mg", 0.8858, 0.6101, 0.5049], ["Mg", 0.4734, 0.2133, 0.8404], ["Ga", 0.2825, 0.0004, 0.8186], ["Mg", 0.819, 0.9824, 0.7004], ["Mg", 0.4863, 0.758, 0.6808], ["Mg", 0.6268, 0.4124, 0.685], ["O", 0.2141, 0.2898, 0.5648], ["Mg", 0.5959, 0.1433, 0.5165], ["O", 0.1125, 0.5337, 0.5697], ["O", 0.3228, 0.6876, 0.7024], ["O", 0.266, 0.2204, 0.7064], ["O", 0.974, 0.2933, 0.615], ["Mg", 0.0983, 0.142, 0.5069], ["O", 0.7804, 0.4345, 0.9652], ["O", 0.1668, 0.4163, 0.8538], ["O", 0.8588, 0.8189, 0.6801], ["Mg", 0.4442, 0.3656, 0.9209], ["Mg", 0.505, 0.5867, 0.527], ["O", 0.5224, 0.7678, 0.5341], ["Mg", 0.3417, 0.2889, 0.7585], ["O", 0.1265, 0.767, 0.6285], ["Mg", 0.3857, 0.8762, 0.5176], ["Mg", 0.5398, 0.0355, 0.6653], ["Mg", 0.6393, 0.1739, 0.9183], ["O", 0.7749, 0.7638, 0.7964], ["Mg", 0.0409, 0.9973, 0.8569], ["Mg", 0.0032, 0.6669, 0.5937], ["O", 0.2095, 0.5161, 0.9529], ["Mg", 0.2156, 0.8957, 0.5905], ["O", 0.4117, 0.9434, 0.6985], ["O", 0.3701, 0.8659, 0.4468], ["O", 0.9888, 0.6625, 0.8243], ["O", 0.6038, 0.5243, 0.5743], ["Mg", 0.9531, 0.1687, 0.9115], ["Mg", 0.1475, 0.7455, 0.8277], ["Ga", 0.7929, 0.9495, 0.8036], ["O", 0.4158, 0.7019, 0.6227], ["O", 0.2375, 0.0039, 0.8739], ["O", 0.4113, 0.4278, 0.6219], ["O", 0.7683, 0.9538, 0.5288], ["Mg", 0.7973, 0.6528, 0.6727], ["O", 0.617, 0.5943, 0.6684], ["O", 0.1408, 0.9577, 0.7082], ["Mg", 0.3737, 0.6998, 0.8982], ["O", 0.5158, 0.0696, 0.8836], ["Mg", 0.9339, 0.7271, 0.7653], ["Mg", 0.4989, 0.8379, 0.5914], ["O", 0.7206, 0.3486, 0.7339], ["O", 0.2999, 0.2607, 0.9044], ["O", 0.8773, 0.9131, 0.8527]]}, "structure_after_r2scan": {"lattice_angstrom": [[10.88, 0.0, 0.0], [0.0, 10.88, 0.0], [0.0, 0.0, 31.909]], "sites_fractional": [["Si", 0.9912, 0.9733, 0.4229], ["Si", 0.273, 0.2631, 0.4283], ["Si", 0.9767, 0.4676, 0.4298], ["Si", 0.2654, 0.7596, 0.4221], ["Si", 0.4781, 0.9628, 0.4312], ["Si", 0.7594, 0.2639, 0.4259], ["Si", 0.4831, 0.4726, 0.4293], ["Si", 0.7842, 0.7596, 0.4256], ["Si", 0.1251, 0.3679, 0.3869], ["Si", 0.3803, 0.1171, 0.3878], ["Si", 0.1305, 0.872, 0.3794], ["Si", 0.3793, 0.6158, 0.3848], ["Si", 0.621, 0.3712, 0.3836], ["Si", 0.8765, 0.1231, 0.386], ["Si", 0.6265, 0.8653, 0.3872], ["Si", 0.8813, 0.6136, 0.3838], ["Si", 0.0002, 0.2476, 0.3419], ["Si", 0.2534, 0.0036, 0.3406], ["Si", 0.9997, 0.7451, 0.3402], ["Si", 0.2462, 0.498, 0.3422], ["Si", 0.4985, 0.2447, 0.3416], ["Si", 0.7472, 0.9987, 0.343], ["Si", 0.5005, 0.7458, 0.3419], ["Si", 0.747, 0.4983, 0.3412], ["Si", 0.125, 0.125, 0.2983], ["Si", 0.375, 0.375, 0.2983], ["Si", 0.125, 0.625, 0.2983], ["Si", 0.375, 0.875, 0.2983], ["Si", 0.625, 0.125, 0.2983], ["Si", 0.875, 0.375, 0.2983], ["Si", 0.625, 0.625, 0.2983], ["Si", 0.875, 0.875, 0.2983], ["Si", 0.0, 0.0, 0.2557], ["Si", 0.25, 0.25, 0.2557], ["Si", 0.0, 0.5, 0.2557], ["Si", 0.25, 0.75, 0.2557], ["Si", 0.5, 0.0, 0.2557], ["Si", 0.75, 0.25, 0.2557], ["Si", 0.5, 0.5, 0.2557], ["Si", 0.75, 0.75, 0.2557], ["Si", 0.125, 0.375, 0.2131], ["Si", 0.375, 0.125, 0.2131], ["Si", 0.125, 0.875, 0.2131], ["Si", 0.375, 0.625, 0.2131], ["Si", 0.625, 0.375, 0.2131], ["Si", 0.875, 0.125, 0.2131], ["Si", 0.625, 0.875, 0.2131], ["Si", 0.875, 0.625, 0.2131], ["Si", 0.0, 0.25, 0.1705], ["Si", 0.25, 0.0, 0.1705], ["Si", 0.0, 0.75, 0.1705], ["Si", 0.25, 0.5, 0.1705], ["Si", 0.5, 0.25, 0.1705], ["Si", 0.75, 0.0, 0.1705], ["Si", 0.5, 0.75, 0.1705], ["Si", 0.75, 0.5, 0.1705], ["Si", 0.125, 0.125, 0.1279], ["Si", 0.375, 0.375, 0.1279], ["Si", 0.125, 0.625, 0.1279], ["Si", 0.375, 0.875, 0.1279], ["Si", 0.625, 0.125, 0.1279], ["Si", 0.875, 0.375, 0.1279], ["Si", 0.625, 0.625, 0.1279], ["Si", 0.875, 0.875, 0.1279], ["Si", 0.9956, 0.0064, 0.0851], ["Si", 0.2485, 0.2521, 0.0863], ["Si", 0.9981, 0.5039, 0.0841], ["Si", 0.2489, 0.7509, 0.0838], ["Si", 0.502, 0.9989, 0.0843], ["Si", 0.7494, 0.2522, 0.084], ["Si", 0.4935, 0.5061, 0.0856], ["Si", 0.7472, 0.7542, 0.0834], ["Si", 0.1285, 0.3809, 0.0429], ["Si", 0.3764, 0.1283, 0.0447], ["Si", 0.1219, 0.8809, 0.0439], ["Si", 0.3751, 0.6305, 0.0384], ["Si", 0.6201, 0.3826, 0.0448], ["Si", 0.8777, 0.1351, 0.0388], ["Si", 0.6238, 0.8807, 0.0371], ["Si", 0.8758, 0.6312, 0.0403], ["Si", 0.0356, 0.2368, 0.9988], ["Si", 0.2366, 0.02, 0.0035], ["Si", 0.9775, 0.7849, 1.0], ["Si", 0.2676, 0.4829, 0.9981], ["Si", 0.4774, 0.2758, 0.0039], ["Si", 0.7695, 0.9942, 0.9961], ["Si", 0.5223, 0.7303, 0.994], ["Si", 0.7305, 0.5175, 0.0019], ["O", 0.6228, 0.9593, 0.8035], ["O", 0.9806, 0.4936, 0.9001], ["Mg", 0.2436, 0.6433, 0.6455], ["O", 0.4743, 0.3594, 0.7187], ["O", 0.8412, 0.7656, 0.5908], ["O", 0.314, 0.1592, 0.8067], ["Mg", 0.1801, 0.6141, 0.5174], ["O", 0.3255, 0.5002, 0.5349], ["O", 0.9117, 0.3832, 0.7968], ["O", 0.3773, 0.9563, 0.5704], ["O", 0.1201, 0.9253, 0.8032], ["Mg", 0.7148, 0.2489, 0.8395], ["Ga", 0.9567, 0.2183, 0.8034], ["O", 0.5359, 0.7415, 0.7501], ["O", 0.5889, 0.2323, 0.7949], ["Ga", 0.4237, 0.7408, 0.7967], ["Mg", 0.022, 0.1003, 0.6118], ["Ga", 0.8932, 0.8637, 0.5482], ["Mg", 0.8399, 0.9102, 0.9159], ["Mg", 0.0347, 0.8053, 0.6796], ["Mg", 0.7697, 0.8844, 0.6265], ["O", 0.7287, 0.5509, 0.8817], ["Mg", 0.2686, 0.8381, 0.7256], ["Mg", 0.3543, 0.0804, 0.9132], ["O", 0.0176, 0.5216, 0.4743], ["Mg", 0.6441, 0.8371, 0.5009], ["O", 0.8912, 0.5455, 0.6328], ["Ga", 0.5567, 0.3828, 0.7694], ["O", 0.3791, 0.3837, 0.9853], ["Mg", 0.5761, 0.9055, 0.8613], ["Ga", 0.0531, 0.9956, 0.754], ["O", 0.4235, 0.3912, 0.8101], ["Mg", 0.0931, 0.6219, 0.9214], ["O", 0.1868, 0.7051, 0.4602], ["O", 0.0439, 0.7547, 0.9558], ["O", 0.743, 0.0447, 0.9483], ["O", 0.6803, 0.3441, 0.6311], ["Ga", 0.6747, 0.6537, 0.7656], ["O", 0.529, 0.9879, 0.4792], ["O", 0.0485, 0.1643, 0.7592], ["Mg", 0.0109, 0.3683, 0.5535], ["O", 0.8572, 0.3741, 0.4419], ["O", 0.0028, 0.993, 0.9157], ["Mg", 0.3379, 0.1272, 0.5856], ["O", 0.3628, 0.8969, 0.7804], ["O", 0.4731, 0.7572, 0.8506], ["O", 0.8465, 0.4681, 0.5418], ["Mg", 0.0058, 0.4857, 0.8382], ["Mg", 0.1153, 0.2982, 0.7241], ["O", 0.0584, 0.9987, 0.4681], ["O", 0.6362, 0.6258, 0.9791], ["O", 0.2197, 0.7987, 0.5345], ["O", 0.1906, 0.0497, 0.6202], ["Ga", 0.8583, 0.427, 0.7422], ["Mg", 0.329, 0.3223, 0.5149], ["O", 0.0349, 0.1761, 0.8523], ["O", 0.9738, 0.3845, 0.7029], ["O", 0.207, 0.4177, 0.7576], ["O", 0.0777, 0.712, 0.7313], ["Mg", 0.8243, 0.7136, 0.8523], ["O", 0.1361, 0.1271, 0.9942], ["O", 0.7485, 0.7111, 0.4724], ["O", 0.594, 0.8728, 0.6376], ["Mg", 0.5436, 0.294, 0.5912], ["O", 0.8941, 0.9364, 0.754], ["O", 0.6266, 0.5188, 0.795], ["Mg", 0.2628, 0.0535, 0.6762], ["O", 0.4798, 0.7582, 0.9458], ["O", 0.0206, 0.281, 0.9502], ["Ga", 0.2424, 0.4367, 0.586], ["O", 0.4498, 0.166, 0.6358], ["Mg", 0.2723, 0.4769, 0.8111], ["Mg", 0.1455, 0.3746, 0.9153], ["O", 0.9504, 0.2359, 0.5164], ["Mg", 0.373, 0.3025, 0.6679], ["Mg", 0.7934, 0.3263, 0.5107], ["O", 0.7001, 0.2181, 0.4703], ["O", 0.3768, 0.3676, 0.4439], ["O", 0.8481, 0.0522, 0.6405], ["O", 0.4535, 0.2222, 0.5429], ["O", 0.7042, 0.792, 0.8967], ["O", 0.8076, 0.265, 0.8925], ["Mg", 0.7908, 0.2129, 0.6167], ["Mg", 0.5282, 0.9391, 0.7499], ["O", 0.5217, 0.2269, 0.9587], ["O", 0.9942, 0.0054, 0.5572], ["O", 0.4798, 0.5456, 0.9024], ["Mg", 0.5636, 0.4789, 0.852], ["Ga", 0.0027, 0.4224, 0.6463], ["O", 0.7164, 0.2051, 0.5573], ["O", 0.5751, 0.312, 0.8771], ["Mg", 0.2059, 0.235, 0.85], ["Ga", 0.8259, 0.4302, 0.9098], ["O", 0.8627, 0.8762, 0.9838], ["Mg", 0.0981, 0.8346, 0.4927], ["Mg", 0.8481, 0.0992, 0.5333], ["Mg", 0.7562, 0.4798, 0.5937], ["O", 0.1695, 0.4669, 0.6445], ["O", 0.6487, 0.0384, 0.7144], ["O", 0.5418, 0.5235, 0.4712], ["Mg", 0.2066, 0.5882, 0.7368], ["O", 0.227, 0.2176, 0.4741], ["Ga", 0.6174, 0.6537, 0.9151], ["Mg", 0.6949, 0.1649, 0.7538], ["Mg", 0.1524, 0.8892, 0.9233], ["O", 0.2827, 0.9708, 0.9581], ["O", 0.809, 0.5911, 0.7329], ["O", 0.1965, 0.7341, 0.8875], ["O", 0.2782, 0.6519, 0.7956], ["Ga", 0.5039, 0.5542, 0.6192], ["O", 0.9787, 0.7384, 0.5233], ["O", 0.8882, 0.8675, 0.4342], ["O", 0.8112, 0.1339, 0.8026], ["Mg", 0.8766, 0.6042, 0.5031], ["Mg", 0.4664, 0.2121, 0.8401], ["Ga", 0.2783, 0.9958, 0.817], ["Mg", 0.8119, 0.9753, 0.6989], ["Mg", 0.4785, 0.7508, 0.6786], ["Mg", 0.6243, 0.4043, 0.684], ["O", 0.2019, 0.2827, 0.5619], ["Mg", 0.5879, 0.1382, 0.514], ["O", 0.0992, 0.5268, 0.5667], ["O", 0.3157, 0.6814, 0.7004], ["O", 0.2609, 0.2133, 0.7044], ["O", 0.9635, 0.2863, 0.6123], ["Mg", 0.0931, 0.141, 0.5052], ["O", 0.7794, 0.4344, 0.9642], ["O", 0.1639, 0.4122, 0.8525], ["O", 0.8503, 0.8117, 0.6782], ["Mg", 0.4435, 0.3626, 0.9202], ["Mg", 0.4928, 0.58, 0.5258], ["O", 0.513, 0.7606, 0.5316], ["Mg", 0.3361, 0.2824, 0.7569], ["O", 0.117, 0.7601, 0.6267], ["Mg", 0.3758, 0.8694, 0.5158], ["Mg", 0.5324, 0.0256, 0.6637], ["Mg", 0.6366, 0.1695, 0.9179], ["O", 0.772, 0.7558, 0.7954], ["Mg", 0.038, 0.9929, 0.8557], ["Mg", 0.9938, 0.6599, 0.5922], ["O", 0.2082, 0.5127, 0.9519], ["Mg", 0.2059, 0.8875, 0.5887], ["O", 0.4044, 0.9349, 0.6967], ["O", 0.3645, 0.8633, 0.4445], ["O", 0.987, 0.6576, 0.823], ["O", 0.5906, 0.5136, 0.5727], ["Mg", 0.9494, 0.1649, 0.9106], ["Mg", 0.1448, 0.7411, 0.8271], ["Ga", 0.7894, 0.9418, 0.8024], ["O", 0.4063, 0.6919, 0.6205], ["O", 0.2346, 0.9988, 0.8724], ["O", 0.3999, 0.4164, 0.6201], ["O", 0.759, 0.9474, 0.5268], ["Mg", 0.7888, 0.6454, 0.6714], ["O", 0.6093, 0.5847, 0.6661], ["O", 0.134, 0.9501, 0.7066], ["Mg", 0.3714, 0.6959, 0.8982], ["O", 0.5144, 0.0661, 0.8824], ["Mg", 0.9299, 0.7188, 0.7644], ["Mg", 0.4902, 0.8282, 0.5894], ["O", 0.7177, 0.3392, 0.7325], ["O", 0.3013, 0.2565, 0.9019], ["O", 0.8749, 0.908, 0.8514]]}, "definitions": "The barrier for holes is the channel's valence edge less the insulator's, and that for electrons is the insulator's conduction edge less the channel's. By our own rule, the glass's valence edge passes over one filled level for every 20 anions, which in oxides usually puts it 0.2 to 0.7 eV under the highest, and with nitrogen can put it further. Its conduction edge passes over up to as many empty levels that are spread over fewer than ten atoms.", "run_times": ["r²SCAN and HSE06 on the channel's crystal in our DFT code (8 atoms): 26 s on 16 vCPUs (Intel Xeon).", "melt, quench and vibrations of the glass with PET-MAD, 6 runs (126 atoms): 2,726 to 3,379 s each on 4 vCPUs (AMD EPYC).", "r²SCAN relaxation of the glass in our DFT code, 6 runs (126 atoms): 96 to 227 s each on 16 vCPUs (AMD EPYC).", "levels of the glass in our DFT code, once with HSE06 and twice with dielectric-dependent PBE0, 6 runs (126 atoms): 321 to 551 s each on 16 vCPUs (AMD EPYC).", "melt and quench of the insulator on the channel with PET-MAD, 10 runs (251 atoms): 647 to 2,565 s each on 16 vCPUs (AMD EPYC, Intel Xeon).", "r²SCAN relaxation of the stack in our DFT code, 10 runs (251 atoms): 92 to 632 s each on 16 vCPUs (AMD EPYC, Intel Xeon)."]}